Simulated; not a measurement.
{"material": "ZrO2, as a (011) film at +2% biaxial strain", "series": ["ZrO2, in a cell of 32 formula units, as a film at +2% strain: the film's plane changes", "Fluorite oxides, in a cell of 32 formula units, as a (011) film at +2% strain: the host changes", "ZrO2, in a cell of 32 formula units, as a (011) film: the strain changes"], "method": "Plane-wave PAW DFT in our DFT code, with static nuclei, in a neutral periodic cell of 32 formula units, Zr32O64. Structures were searched with the learned potential PET-MAD, which also proposed the steps, and relaxed on r²SCAN+rVV10's forces at the k-point (¼, ¼, ¼). Values in r²SCAN, PBEsol and LDA are each relaxed again in that functional, on its own lattice, and HSE06's are single points on the r²SCAN+rVV10 structures. Energies, gaps and charges are taken on four k-points that include Γ, after a search for lower electronic states, which also tries spin in the main method, and in the others if the gap is narrow. A gap is between the last filled and the first empty level there, a defect's included. The smooth cutoff is centred at 570 eV, or 510 eV in HSE06. The film is a bulk cell with no surfaces, whose plane is held at this strain from the same composition's stress-free polar phase (positive is tensile). It can stretch and shear out of that plane. The polar phase's long axis is a, its polar and spacer layers alternate along b, and its polar axis is c. Space groups are those of the pure oxides. The starting state was tested for a plateau by relaxing its atoms further, towards 0.001 eV/Å, and then its cell if they moved, and any fall of over 0.5 meV per formula unit was kept. The reversed states and any minimum on a route weren't tested so. Coordinations are Hoppe's effective ones, with their weighted bond lengths. Uniform reversal is a climbing elastic band on which the rows of anions along c are held in step, as is the ions' net shift along a and b. The atoms are otherwise free. A barrier is its top over the starting state. That top wasn't tested for a second unstable direction, so a lower way may lie beside it. The polarisation is half the charge that a reversal moves along c, by Berry phases. Those phases, and the images' and the reversed state's energies, are at (¼, ¼, ¼). The steepest slope is the field along c at which the band's own path would run downhill throughout. Nothing is relaxed in a field, so it only estimates the intrinsic coercive field. Real films switch by nuclei and moving walls, at lower fields. The free path holds no atoms, and its barrier depends on the cell's size. It was searched with PET-MAD, on which its way between the saddles rests. The other methods have only the saddle that is highest in the main one.", "known_errors": ["The checks against measurements give mean differences, for r²SCAN+rVV10 unless another method is named. Our marks were set beforehand. A value's is in brackets, and changes between compositions or stresses have to be within 50% of their size, with 80% going the right way.", "The polarisation by the tetragonal route, against spontaneous ones inferred from Y-doped HfO2 films: 12% off on 3 values (mark 20%). This met our marks.", "That polarisation, against √3 times the remanent one of (111) HfO2 films with Ce, Y or Zr: 2.1 times as large on 5 values (mark 20%); the changes are 46% off; 2 of 2 go the right way. This missed our marks. A remanent value counts only the part of a film that is polar and switches.", "The steepest slope of a uniform reversal's energy against its polarisation, on the route where it's least, against the coercive fields along c of (111) HfO2 films with Ce, Y or Zr: 7.7 times as large on 5 values (mark 50%). This missed our marks. Films switch by nuclei and moving walls.", "Barriers have no measured values. Other dopants weren't checked, nor the effects of vacancies or strain.", "VASP's r²SCAN+rVV10 differs by 4% on 22 barriers (of 74 meV per formula unit on average).", "In undoped crystals, on 24 barriers (of 106 meV per formula unit on average), the differences from the RPA are 5% for r²SCAN+rVV10, 7% for r²SCAN, 5% for PBEsol, 9% for LDA and 12% for HSE06.", "The free path is searched twice, the second time harder, and the lower sound one is kept. ", "Our DFT code warns that the Berry phases' mesh is coarse, but 2×2×4 k-points changed 15 polarisations by 0.3% at most.", "Another quasi-random arrangement of the dopants changed 48 uniform barriers by 11% on average, and 37 meV per formula unit at most."], "starting_state": {"r²SCAN+rVV10": {"a_b_c_A": [5.376, 5.066, 5.102], "angles_deg": [92.0, 90.0, 90.0], "volume_per_cation_site_A3": 34.72, "by_element": {"Zr": {"coordination": 6.6, "bond_A": 2.154, "bader_charge_e": 2.69}, "O": {"coordination": 3.3, "bond_A": 2.154, "bader_charge_e": -1.35}}, "mean_anion_shifts_from_fluorite_A": {"tetragonal_along_a": 0.377, "polar_along_c": 0.266, "antipolar_along_c": 0.268}, "mean_stress_in_the_plane_GPa": 6.5}, "gap_eV": {"r²SCAN+rVV10": 4.35, "HSE06": 5.47}}, "uniform_reversal": {"by the tetragonal structure": {"motion": "The threefold oxygens go back through their fluorite sites, and the same layers end polar.", "barrier_meV_per_formula_unit": {"r²SCAN+rVV10": 43.6, "r²SCAN": 40.5, "PBEsol": 45.4, "LDA": 47.3, "HSE06": 41.9}, "polarisation_uC_per_cm2": {"r²SCAN+rVV10": 47.7, "r²SCAN": 44.9, "PBEsol": 48.8, "LDA": 51.9}, "steepest_slope_as_a_field_there_and_back_MV_per_cm": {"r²SCAN+rVV10": [10.1, 10.2], "r²SCAN": [9.2, 9.2], "PBEsol": [10.4, 10.4], "LDA": [10.8, 10.9]}, "reversed_state's_energy_meV_per_formula_unit": {"r²SCAN+rVV10": 0.0, "r²SCAN": 0.0, "PBEsol": 0.0, "LDA": 0.0}, "r²SCAN+rVV10": {"tetragonal_minimum": "yes", "polarisation_normal_to_the_film_uC_per_cm2": 33.0, "anions'_mean_travel_against_the_cations_A": 0.533, "effective_charge_of_an_anion_over_that_travel_e": -1.94, "images": {"charge_switched_uC_per_cm2": [0.0, 7.2, 14.3, 22.4, 32.9, 39.6, 47.9, 56.2, 62.9, 73.4, 81.2, 88.3, 95.4], "energy_meV_per_formula_unit": [0.0, 6.6, 21.4, 36.6, 43.6, 41.6, 38.9, 41.8, 43.6, 36.3, 21.3, 6.6, 0.0], "largest_force_left_eV_per_A": 0.03}}, "top": {"r²SCAN+rVV10": {"a_b_c_A": [5.376, 5.088, 5.096], "angles_deg": [91.8, 90.0, 90.0], "volume_per_cation_site_A3": 34.83, "by_element": {"Zr": {"coordination": 5.9, "bond_A": 2.129, "bader_charge_e": 2.69}, "O": {"coordination": 3.0, "bond_A": 2.129, "bader_charge_e": -1.34}}, "mean_anion_shifts_from_fluorite_A": {"tetragonal_along_a": 0.345, "polar_along_c": -0.081, "antipolar_along_c": -0.086}, "mean_stress_in_the_plane_GPa": 5.3}, "gap_eV": {"r²SCAN+rVV10": 4.73, "HSE06": 5.85}}}, "with the layers changing roles": {"motion": "The spacer layers turn polar as the polar ones turn into spacers. Halfway is the Pbcn structure, or the tetragonal one where the antipolar shift vanishes.", "barrier_meV_per_formula_unit": {"r²SCAN+rVV10": 42.4, "r²SCAN": 40.3, "PBEsol": 44.3, "LDA": 46.1, "HSE06": 42.3}, "polarisation_uC_per_cm2": {"r²SCAN+rVV10": 47.7, "r²SCAN": 44.9, "PBEsol": 48.8, "LDA": 51.9}, "steepest_slope_as_a_field_there_and_back_MV_per_cm": {"r²SCAN+rVV10": [9.9, 9.6], "r²SCAN": [9.3, 9.1], "PBEsol": [10.0, 9.7], "LDA": [10.7, 10.6]}, "reversed_state's_energy_meV_per_formula_unit": {"r²SCAN+rVV10": 0.0, "r²SCAN": 0.0, "PBEsol": 0.0, "LDA": 0.0}, "antipolar_shift_near_halfway_A": {"r²SCAN+rVV10": 0.01, "r²SCAN": 0.0, "PBEsol": 0.01, "LDA": 0.01}, "r²SCAN+rVV10": {"polarisation_normal_to_the_film_uC_per_cm2": 33.0, "anions'_mean_travel_against_the_cations_A": 0.533, "effective_charge_of_an_anion_over_that_travel_e": -1.94, "images": {"charge_switched_uC_per_cm2": [0.0, 8.4, 15.3, 20.5, 25.7, 33.6, 48.1, 62.4, 73.0, 80.7, 86.3, 90.8, 95.4], "energy_meV_per_formula_unit": [0.0, 7.7, 21.8, 31.9, 38.9, 42.3, 40.0, 42.3, 34.9, 20.6, 9.1, 2.5, 0.0], "largest_force_left_eV_per_A": 0.04}}, "top": {"r²SCAN+rVV10": {"a_b_c_A": [5.376, 5.089, 5.094], "angles_deg": [91.9, 90.1, 90.1], "volume_per_cation_site_A3": 34.82, "by_element": {"Zr": {"coordination": 5.9, "bond_A": 2.131, "bader_charge_e": 2.69}, "O": {"coordination": 3.0, "bond_A": 2.131, "bader_charge_e": -1.34}}, "mean_anion_shifts_from_fluorite_A": {"tetragonal_along_a": 0.339, "polar_along_c": -0.078, "antipolar_along_c": 0.07}, "mean_stress_in_the_plane_GPa": 5.8}, "gap_eV": {"r²SCAN+rVV10": 4.73, "HSE06": 5.83}}}, "across the cation planes": {"motion": "The threefold oxygens go on through a plane of cations, by the Pbcm structure. That moves charge the opposite way to the other two routes.", "barrier_meV_per_formula_unit": {"r²SCAN+rVV10": 131.6, "r²SCAN": 145.6, "PBEsol": 134.9, "LDA": 132.3, "HSE06": 166.3}, "polarisation_uC_per_cm2": {"r²SCAN+rVV10": 70.0, "r²SCAN": 72.2, "PBEsol": 69.5, "LDA": 68.2}, "steepest_slope_as_a_field_there_and_back_MV_per_cm": {"r²SCAN+rVV10": [13.1, 13.1], "r²SCAN": [13.8, 13.8], "PBEsol": [13.7, 13.7], "LDA": [14.1, 14.1]}, "reversed_state's_energy_meV_per_formula_unit": {"r²SCAN+rVV10": 0.0, "r²SCAN": 0.0, "PBEsol": 0.0, "LDA": 0.0}, "r²SCAN+rVV10": {"polarisation_normal_to_the_film_uC_per_cm2": 48.4, "anions'_mean_travel_against_the_cations_A": 0.743, "effective_charge_of_an_anion_over_that_travel_e": -2.04, "images": {"charge_switched_uC_per_cm2": [0.0, 9.6, 21.7, 36.2, 52.6, 70.0, 87.3, 103.7, 118.3, 130.4, 140.0], "energy_meV_per_formula_unit": [0.0, 8.6, 36.2, 77.3, 115.6, 131.4, 115.7, 77.6, 36.4, 8.7, 0.0], "largest_force_left_eV_per_A": 0.04}}, "top": {"r²SCAN+rVV10": {"a_b_c_A": [5.376, 5.008, 5.018], "angles_deg": [93.7, 90.0, 90.0], "volume_per_cation_site_A3": 33.7, "by_element": {"Zr": {"coordination": 6.1, "bond_A": 2.137, "bader_charge_e": 2.67}, "O": {"coordination": 3.1, "bond_A": 2.123, "bader_charge_e": -1.34}}, "mean_anion_shifts_from_fluorite_A": {"tetragonal_along_a": 0.364, "polar_along_c": 0.627, "antipolar_along_c": 0.627}, "mean_stress_in_the_plane_GPa": 5.9}, "gap_eV": {"r²SCAN+rVV10": 4.45, "HSE06": 5.48}}}}, "easiest_uniform_route": {"r²SCAN+rVV10": "with the layers changing roles or by the tetragonal structure (within 2 meV)", "r²SCAN": "with the layers changing roles or by the tetragonal structure (within 2 meV)", "PBEsol": "with the layers changing roles or by the tetragonal structure (within 2 meV)", "LDA": "with the layers changing roles or by the tetragonal structure (within 2 meV)", "HSE06": "by the tetragonal structure or with the layers changing roles (within 2 meV)"}, "lowest_free_path_found": {"search": "PET-MAD relaxed 14 paths, towards 3 reversed states. The one that was kept, by its r²SCAN+rVV10 top, began as the route across the cation planes, taken by single rows of oxygen. It has 8 high summits in PET-MAD, of which r²SCAN+rVV10 refined 2.", "barrier_meV_per_formula_unit": {"r²SCAN+rVV10": 23.2, "r²SCAN": 25.8, "PBEsol": 21.9, "LDA": 21.6, "HSE06": 29.0}, "PET-MAD": {"deepest_well_on_the_way_under_both_polar_states_meV_per_formula_unit": 4}, "r²SCAN+rVV10": {"barrier_eV_per_cell": 0.74, "barrier_over_the_lowest_uniform_one": 0.55, "rows_of_oxygen_at_the_top": {"under a fifth of the way": 0, "on their way": 1, "over four fifths of the way": 7}}, "top": {"r²SCAN+rVV10": {"a_b_c_A": [5.376, 5.039, 5.09], "angles_deg": [92.5, 90.0, 90.0], "volume_per_cation_site_A3": 34.44, "by_element": {"Zr": {"coordination": 6.6, "bond_A": 2.152, "bader_charge_e": 2.69}, "O": {"coordination": 3.3, "bond_A": 2.149, "bader_charge_e": -1.34}}, "mean_anion_shifts_from_fluorite_A": {"tetragonal_along_a": 0.276, "polar_along_c": 0.926, "antipolar_along_c": 0.922}, "mean_stress_in_the_plane_GPa": 5.5}, "gap_eV": {"r²SCAN+rVV10": 4.35, "HSE06": 5.45}}}, "changes": {"from": "ZrO2, as a (011) film at 0% biaxial strain", "the barrier to uniform reversal by the tetragonal structure, in meV per formula unit": {"r²SCAN+rVV10": 0.2, "r²SCAN": -1.2, "PBEsol": 2.2, "LDA": 5.5, "HSE06": -0.2, "methods_agree_on_the_sign": "too close to tell"}, "the barrier to uniform reversal with the layers changing roles, in meV per formula unit": {"r²SCAN+rVV10": -1.0, "r²SCAN": -1.4, "PBEsol": 1.1, "LDA": 4.3, "HSE06": 0.1, "methods_agree_on_the_sign": "too close to tell"}, "the barrier to uniform reversal across the cation planes, in meV per formula unit": {"r²SCAN+rVV10": -0.7, "r²SCAN": 0.9, "PBEsol": -2.9, "LDA": -3.5, "HSE06": 1.0, "methods_agree_on_the_sign": "too close to tell"}, "the barrier on the lowest free path found, in meV per formula unit": {"r²SCAN+rVV10": -20.0, "r²SCAN": -15.8, "PBEsol": -21.2, "LDA": -20.1, "HSE06": -13.0, "methods_agree_on_the_sign": "yes", "note": "The two paths lead to different reversed states, by different routes, which the methods can rank differently."}, "the polarisation that reverses by the tetragonal structure, in μC/cm²": {"r²SCAN+rVV10": -6.0, "r²SCAN": -6.8, "PBEsol": -5.7, "LDA": -4.5, "methods_agree_on_the_sign": "yes"}, "the polarisation that reverses across the cation planes, in μC/cm²": {"r²SCAN+rVV10": 3.5, "r²SCAN": 4.4, "PBEsol": 3.3, "LDA": 2.1, "methods_agree_on_the_sign": "yes"}}, "r²SCAN+rVV10_structure_at_the_top_with_the_layers_changing_roles": {"cell_A": [[10.752, 0.0, 0.0], [-0.009, 10.176, -0.183], [-0.009, -0.148, 10.186]], "fractional_positions": {"Zr": "0.0069 0.9975 0.0226; 0.0069 0.9975 0.5226; 0.9964 0.2507 0.2726; 0.9964 0.2507 0.7726; 0.0069 0.4975 0.0226; 0.0069 0.4975 0.5226; 0.9964 0.7507 0.2726; 0.9964 0.7507 0.7726; 0.2432 0.9972 0.2724; 0.2432 0.9972 0.7724; 0.2535 0.2504 0.0223; 0.2535 0.2504 0.5223; 0.2432 0.4972 0.2724; 0.2432 0.4972 0.7724; 0.2535 0.7504 0.0223; 0.2535 0.7504 0.5223; 0.5069 0.9975 0.0226; 0.5069 0.9975 0.5226; 0.4964 0.2507 0.2726; 0.4964 0.2507 0.7726; 0.5069 0.4975 0.0226; 0.5069 0.4975 0.5226; 0.4964 0.7507 0.2726; 0.4964 0.7507 0.7726; 0.7432 0.9972 0.2724; 0.7432 0.9972 0.7724; 0.7535 0.2504 0.0223; 0.7535 0.2504 0.5223; 0.7432 0.4972 0.2724; 0.7432 0.4972 0.7724; 0.7535 0.7504 0.0223; 0.7535 0.7504 0.5223", "O": "0.1607 0.1159 0.1339; 0.0895 0.1161 0.3839; 0.1607 0.1159 0.6339; 0.0895 0.1161 0.8839; 0.0969 0.3696 0.1460; 0.1529 0.3697 0.3960; 0.0969 0.3696 0.6460; 0.1529 0.3697 0.8960; 0.1607 0.6159 0.1339; 0.0895 0.6161 0.3839; 0.1607 0.6159 0.6339; 0.0895 0.6161 0.8839; 0.0969 0.8696 0.1460; 0.1529 0.8697 0.3960; 0.0969 0.8696 0.6460; 0.1529 0.8697 0.8960; 0.4101 0.1331 0.1320; 0.3400 0.1332 0.3820; 0.4101 0.1331 0.6320; 0.3400 0.1332 0.8820; 0.3475 0.3783 0.1475; 0.4024 0.3784 0.3975; 0.3475 0.3783 0.6475; 0.4024 0.3784 0.8975; 0.4101 0.6331 0.1320; 0.3400 0.6332 0.3820; 0.4101 0.6331 0.6320; 0.3400 0.6332 0.8820; 0.3475 0.8783 0.1475; 0.4024 0.8784 0.3975; 0.3475 0.8783 0.6475; 0.4024 0.8784 0.8975; 0.6607 0.1159 0.1339; 0.5895 0.1161 0.3839; 0.6607 0.1159 0.6339; 0.5895 0.1161 0.8839; 0.5969 0.3696 0.1460; 0.6529 0.3697 0.3960; 0.5969 0.3696 0.6460; 0.6529 0.3697 0.8960; 0.6607 0.6159 0.1339; 0.5895 0.6161 0.3839; 0.6607 0.6159 0.6339; 0.5895 0.6161 0.8839; 0.5969 0.8696 0.1460; 0.6529 0.8697 0.3960; 0.5969 0.8696 0.6460; 0.6529 0.8697 0.8960; 0.9101 0.1331 0.1320; 0.8400 0.1332 0.3820; 0.9101 0.1331 0.6320; 0.8400 0.1332 0.8820; 0.8475 0.3783 0.1475; 0.9024 0.3784 0.3975; 0.8475 0.3783 0.6475; 0.9024 0.3784 0.8975; 0.9101 0.6331 0.1320; 0.8400 0.6332 0.3820; 0.9101 0.6331 0.6320; 0.8400 0.6332 0.8820; 0.8475 0.8783 0.1475; 0.9024 0.8784 0.3975; 0.8475 0.8783 0.6475; 0.9024 0.8784 0.8975"}}, "run_times": ["tighter r²SCAN+rVV10 relaxations of the phases in our DFT code, 6 runs (96 atoms): 43 to 59 s each on 8 vCPUs (AMD EPYC, AMD EPYC 9755).", "one route's r²SCAN+rVV10 relaxations and elastic bands in our DFT code, with starts and steps from PET-MAD, 3 runs (96 atoms): 472 to 664 s each on 8 vCPUs (AMD EPYC 9755).", "a search for paths with PET-MAD, and its r²SCAN+rVV10 saddles in our DFT code, 2 runs (96 atoms): 823 to 1,473 s each on 16 vCPUs (Intel Xeon 6975P-C).", "r²SCAN+rVV10 single points in our DFT code, with a search for lower electronic states and Bader charges (96 atoms): 1,551 s on 8 vCPUs (AMD EPYC 9755).", "the phases, bands and saddle relaxed again in r²SCAN, in our DFT code, with steps from PET-MAD (96 atoms): 1,586 s on 8 vCPUs (AMD EPYC 9755).", "tighter r²SCAN relaxations of the phases in our DFT code (96 atoms): 200 s on 8 vCPUs (AMD EPYC 9755).", "r²SCAN single points in our DFT code, with a search for lower electronic states (96 atoms): 843 s on 8 vCPUs (AMD EPYC 9755).", "the phases, bands and saddle relaxed again in PBEsol, in our DFT code, with steps from PET-MAD (96 atoms): 866 s on 8 vCPUs (AMD EPYC 9755).", "tighter PBEsol relaxations of the phases in our DFT code (96 atoms): 216 s on 8 vCPUs (AMD EPYC 9755).", "PBEsol single points in our DFT code, with a search for lower electronic states (96 atoms): 180 s on 8 vCPUs (AMD EPYC 9755).", "the phases, bands and saddle relaxed again in LDA, in our DFT code, with steps from PET-MAD (96 atoms): 1,230 s on 8 vCPUs (AMD EPYC 9755).", "tighter LDA relaxations of the phases in our DFT code (96 atoms): 184 s on 8 vCPUs (AMD EPYC 9755).", "LDA single points in our DFT code, with a search for lower electronic states (96 atoms): 143 s on 8 vCPUs (AMD EPYC 9755).", "HSE06 single points in our DFT code, with a search for lower electronic states (96 atoms): 56 s on one H100.", "r²SCAN+rVV10 single points in our DFT code, with a search for lower electronic states and Berry phases (96 atoms): 1,843 s on 8 vCPUs (AMD EPYC 9755).", "r²SCAN single points in our DFT code, with a search for lower electronic states and Berry phases (96 atoms): 1,930 s on 8 vCPUs (AMD EPYC 9755).", "PBEsol single points in our DFT code, with a search for lower electronic states and Berry phases (96 atoms): 421 s on 8 vCPUs (AMD EPYC 9755).", "LDA single points in our DFT code, with a search for lower electronic states and Berry phases (96 atoms): 468 s on 8 vCPUs (AMD EPYC 9755)."]}